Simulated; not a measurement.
{"formula": "Sn7GeO16", "space_group": "Immm", "property": "point defect", "of": {"defect": "Sb on Ge's site"}, "method": {"name": "HSE06 supercell at one k-point, with the atoms held where r²SCAN left them after a search in PBEsol, and corrected for its size", "program": "VASP 6.6.1, with our DFT code for the band gap and the permittivities, and pydefect 0.10.1 for the correction", "known_error": "Twenty donors' levels were 0.13 eV from measured ones on average, but the eight deeper than 0.1 eV were 0.3 off and the worst 1.2."}, "notes": ["Charges from +1 to −1 were calculated, in a supercell of 120 atoms whose images lie 12.3 Å apart. There, at one mean-value k-point, away from Γ, VASP relaxed eight defect structures with PBEsol, and then, with r²SCAN, the best at each charge that the defect held. A relaxation stops, often at its first step in the second functional, once it is predicted to gain under 4 meV more in the first or 8 meV in the second, and that gain is counted. One that runs out of steps may have up to 50 meV left. The size correction (after Kumagai and Oba) uses a static permittivity of 9.9 to 13.1 by axis.", "Only the nearest neighbours are listed, so longer bonds may be left out.", "The remaining notes are on the crystal's structure and ground state.", "The gap of an oxide of Zn, Cd, In or tetravalent Sn in r²SCAN is often half the real one."], "caution": "Some of these results are doubtful; see the notes after them.", "structure": {"cell": {"a": 6.671, "b": 6.682, "c": 12.634}, "sites": [["Sn", "2a", 0, 0, 0], ["Sn", "4i", 0, 0, 0.2544], ["Sn", "4j", 0.5, 0, 0.1233], ["Sn", "4j", 0.5, 0, 0.3765], ["Ge", "2c", 0.5, 0.5, 0], ["O", "4e", 0.3035, 0, 0], ["O", "4f", 0.2051, 0.5, 0], ["O", "8l", 0, 0.1872, 0.3849], ["O", "8l", 0, 0.1944, 0.1268], ["O", "8m", 0.3064, 0, 0.2491]], "relaxed_in": "r²SCAN", "starting_structure": "an ordered model of a disordered alloy, made by putting other elements into a structure from the Materials Project or the Crystallography Open Database and relaxing it with the learned potential PET-OMat"}, "values": {"host_band_gap_eV": 2.84, "stable_charges": [1, 0], "transition_levels": [{"charges": "+1/0", "above_valence_band_eV": 2.81, "below_conduction_band_eV": 0.02, "kind": "shallow donor"}]}, "ground_state": {"method": "r²SCAN", "program": "our DFT code", "energy_above_hull_meV_per_atom": 20, "magnetic_order": "none"}, "notes_on_the_results": {"notes": ["VASP then ran HSE06 on two of the defect's structures and on the perfect cell, with the atoms held. Those are the states that were stable in r²SCAN or might become so, and the hybrid hasn't tested any other charge. The valence-band top is the perfect cell's highest level, moved by r²SCAN's step from its k-point to the true top, and the gap of 2.8 eV is HSE06's by our DFT code. These values leave out spin–orbit coupling, which hardly changes the ground state's gap.", "As the Fermi level rises through the gap, the defect's charge goes from +1 to 0. (+1/0) is shallow: no deeper state of its electron was found, and a hydrogen-like model with a calculated band mass of 0.23 free-electron masses binds it by roughly 0.022 eV. No negative state was found to be stable in the gap.", "Counting from the valence-band top, the study from r²SCAN's energies, in the same gap, has (+1/0) shallow, about 0.022 eV from the conduction-band bottom by a hydrogen-like model.", "At a charge of +1, it has 6 O at 2.00 Å, where Ge had 6 O at 1.92 to 1.97 Å.", "In HSE06 some of the charge is in a band at a charge of 0, so that state is left out.", "At a charge of −1 the extra electrons spread widely from each of the search's usual starting structures that settled in PBEsol, whose conduction band lies too low. So four distorted starting structures were relaxed again at a k-point where that band lies 1.04 eV higher. None gave a settled structure with those electrons localised in the gap. A DX centre isn't ruled out.", "These further numbers aren't settled. A state at a charge of 0 isn't counted, since some of the charge is in a band. If it is counted, then by HSE06's own states, at +1 and 0, (+1/0) lies 0.44 eV inside the conduction band. The energy of so spread an electron depends on the cell. At its one k-point, the perfect crystal's lowest empty level lies 0.72 eV above the conduction-band bottom, and the electron gains up to 0.09 eV by exchange with itself.", "A shallow level's depth isn't the hybrid's own, since the model takes its mass and permittivity from the study in r²SCAN. HSE06 often makes so wide a gap too narrow, by a few tenths of an eV or, in the widest, by over 2 eV, so levels may lie further from one edge or both than is given, and one just inside the true gap may be missed."]}, "run_times": {"this_property": ["Our DFT code, r²SCAN single point (24 atoms, 32 k-points): 11 s on 4 vCPUs (AMD EPYC).", "Our DFT code, HSE06 single point (24 atoms, 32 k-points): 51 s on 16 vCPUs (AMD EPYC).", "Our DFT code, r²SCAN single point with band energies (24 atoms, 75 k-points, bands at 4 k-points): 14 s on 4 vCPUs (AMD EPYC).", "Our DFT code, r²SCAN DFPT Γ-point phonons, permittivity and Born charges with their ground state (24 atoms, 72 k-points, further k-points of its own for the field's response): 2.2 min on 16 vCPUs (AMD EPYC).", "pydefect, finite-size charge corrections, 9 runs: 2 to 4 s each on 4 vCPUs (AMD EPYC), summing to 27 s.", "Its runs, timed or not, include those on the perfect crystal, and the semilocal search for the defect's structures."]}}